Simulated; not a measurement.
{"formula": "CsF3", "space_group": "R-3m", "property": "relaxed structure and formation energy", "method": {"name": "r²SCAN", "program": "dft", "known_error": "On oxides and halides in our tests, it missed measured formation enthalpies by 0.07 eV per atom and volumes by 1% on average. Its competing phases and elements may have used any of our builds. Put on one zero, their energies agreed within 0.13 meV per atom in nine of ten, but about one magnetic run in fifty ended in another state."}, "notes": ["A learned potential took the relaxation's first steps, and DFT finished it. No distortion of lower symmetry was looked for, except any that an order of spins or orbitals brings, so the crystal may be unstable against one.", "The hull is built from a list of measured and predicted phases of these elements, in the same method. Most of those were relaxed by a learned potential and then loosely by DFT, which in a few left the potential's cell as it was.", "A label such as F1 counts that element's sites, in the structure's order.", "The formation energy is relative to bcc Cs and F₂ molecules.", "DFT overbinds the F₃⁻ ion. In our test of the free ion, F⁻ and F₂ bind by 1.03 eV in CCSD(T), but by 1.76 in r²SCAN and 1.24 in HSE06. So a crystal that holds it can seem more stable than it is, by about that difference for each ion. In our tests on three salts of Br₃⁻ and I₃⁻, which are measured from the solid halogens, r²SCAN and HSE06 differed by under 0.1 eV, against 0.6 to 0.7 for those of F₃⁻.", "The gap of a halide in r²SCAN is typically 25 to 35% too narrow, by our tests."], "structure": {"cell": {"a": 5.35, "c": 9.327}, "sites": [["Cs", "3a", 0, 0, 0], ["F", "3b", 0, 0, 0.5], ["F", "6c", 0, 0, 0.3158]], "relaxed_in": "r²SCAN", "before_relaxation": {"source": "a calculated one from the Alexandria database", "space_group": "R-3m", "cell": {"a": 5.472, "c": 9.468}, "sites": [["Cs", "3a", 0, 0, 0], ["F", "3b", 0, 0, 0.5], ["F", "6c", 0, 0, 0.3161]]}}, "values": {"formation_energy_eV_per_atom": -1.58, "energy_above_hull_meV_per_atom": 0, "cohesive_energy_eV_per_atom": 2.41, "band_gap_eV": 2.79, "gap_is_direct": true, "least_direct_gap_eV": 2.79, "density_g_per_cm3": 4.09, "volume_Å3_per_atom": 19.26, "magnetic_order": "none", "dimensions_of_bonding": 3, "is_polar": false, "nearest_neighbours_Å": {"F–F": 1.72, "Cs–F": 2.95}, "neighbours": {"Cs": "8 F (2 at 2.95 and 6 at 3.09 Å) [6 more F at 3.46 Å]", "F1": "2 F at 1.72 Å (180° apart)", "F2": "1 F at 1.72 Å and 4 Cs (1 at 2.95 and 3 at 3.09 Å)"}, "lowest_mixture_of_other_formulas": [{"formula": "CsF2", "space_group": "I4/mmm", "share_of_atoms": 0.75, "formation_energy_eV_per_atom": -2.049, "structure_is_from": "Alexandria"}, {"formula": "F2", "space_group": "C2/c", "share_of_atoms": 0.25, "formation_energy_eV_per_atom": -0.048, "structure_is_from": "the Materials Project"}], "energy_above_that_mixture_meV_per_atom": -31}, "notes_on_the_results": {"notes": ["Another structure of this formula, one built by analogy with a form of CsBr₃, in space group Pnma, lies 6 meV per atom above the crystal.", "The relaxed crystal is itself among the listed phases, one from our own calculations.", "No moments survive from a start with parallel spins.", "The band gap is direct, at a point near k = (0, 0.15, 0.5). The valence bands are as high at a point near k = (0, 0.22, 0.78), to within 0.01 eV. The conduction bands are as low at a point near k = (0, 0, 0.49), to within 0.01 eV. Here k is in the reciprocal axes of the conventional cell."]}, "run_times": {"relaxation_and_ground_state": ["The learned potential PET-MAD, first guess at the structure, which DFT may not use (4 atoms): 12 s on 4 vCPUs (AMD EPYC).", "r²SCAN single point, 2 runs (4 atoms): 3 s (175 k-points, spin-polarised) and 7 s (484 k-points) on 4 vCPUs.", "r²SCAN relaxation (4 atoms, 175 k-points, 5 steps): 5 s on 4 vCPUs (AMD EPYC).", "r²SCAN single point with band energies, 3 runs (4 atoms, 175 k-points): from 6 s (bands at 40 k-points) to 8 s (bands at 100 k-points) on 4 vCPUs (Intel Xeon), summing to 20 s.", "Together these used 3.1 vCPU-minutes."]}}